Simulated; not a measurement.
{"formula": "Cu2SnTe3", "space_group": "Imm2", "property": "surface energy and work function", "of": {"face": "(0 1 1)", "terminations": ["half a plane of Cu, with Te at 0.27 Å beneath it as cut", "half a plane of Cu, with Te at 1.16 Å beneath it as cut"]}, "method": {"name": "r²SCAN+rVV10 on a slab", "program": "dft", "known_error": "In our r²SCAN tests, work functions were 0.2 eV too low on average and up to 0.7 (37 faces of 16 crystals), and five elements' mean surface energies within 21% of measurement; compounds' are untested."}, "notes": ["The surface stress is rough: in our test on one face of a metal, it went from 0.8 to 1.9 N/m with the mesh and the thickness.", "The cut leaves half of one plane on each side, and a face that ends in a whole plane can have very different values.", "The cut breaks 9.7 Cu–Te (2.55 to 2.57 Å) bonds per nm², for the two new faces together.", "The slab's two sides differ, so its energy and stress are their means, and any pair of numbers is in the order of the terminations.", "The slab is bare and stoichiometric. A learned potential (PET-OMat) chose its cut and starting positions, from which r²SCAN+rVV10 relaxed it, with its middle held. A reconstruction may have been missed, and no other thickness was tried.", "The values leave out spin–orbit coupling.", "The remaining notes are on the crystal's structure and ground state.", "r²SCAN+rVV10 puts Cu's and Ag's filled d levels too high, so such a compound's gap is typically 0.6 to 1.1 eV too narrow, and can close."], "caution": "Some of these results are doubtful; see the notes after them.", "structure": {"cell": {"a": 4.337, "b": 12.916, "c": 6.045}, "sites": [["Cu", "4d", 0, 0.3297, 0], ["Sn", "2a", 0, 0, 0.0269], ["Te", "2b", 0, 0.5, 0.2202], ["Te", "4d", 0, 0.1801, 0.2776]], "relaxed_in": "r²SCAN+rVV10", "starting_structure": "a calculated one from the Materials Project", "slab": {"atoms": 36, "thickness_A": 16.4, "surface_cell": {"a": 4.34, "b": 14.26, "gamma": 90.0}}}, "values": {"mean_surface_energy_J_per_m2": 0.52, "work_function_eV": [4.34, 4.24], "mean_tensile_surface_stress_averaged_over_directions_N_per_m": 0.0, "outer_atoms_move_out_from_slab_middle_A": [{"Cu": -0.89}, {"Cu": -1.6}]}, "ground_state": {"method": "r²SCAN+rVV10", "program": "dft", "energy_above_hull_meV_per_atom": 18, "magnetic_order": "none"}, "notes_on_the_results": {"notes": ["Relaxing forms new Cu–Cu bonds of 2.52 Å.", "It moves Cu atoms by up to 2.3 Å, so the values are of a face that has rearranged, and may no longer end as it was cut.", "Another cut of this face gives 0.49 J/m², as the mean of its two sides."]}, "run_times": {"this_property": ["The learned potential PET-OMat, first guess at the structure, which DFT may not use (6 atoms): 12 s on 4 vCPUs (AMD EPYC).", "The learned potential PET-OMat, screening and relaxations of candidate slabs, 3 runs (at most 112 atoms): from 34 s (1 face) to 3.9 min (14 faces) on 16 vCPUs (AMD EPYC), summing to 5.7 min.", "r²SCAN+rVV10 relaxation in a fixed cell, 4 runs (cell with vacuum): from 52 s (12 atoms, 54 k-points, 4 steps) to 17 min (36 atoms, 27 k-points, 5 steps) on 16 vCPUs (AMD EPYC), summing to 29 min.", "r²SCAN+rVV10 single point, 8 runs: from 21 s (12 atoms, 117 k-points, cell with vacuum) to 3.7 min (18 atoms, 104 k-points, cell with vacuum) on 16 vCPUs, summing to 13 min.", "Together these used 13 vCPU-hours.", "These runs were for 4 cuts of its faces together."]}}